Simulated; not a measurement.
{"formula": "Na3OCl", "space_group": "Pm-3m", "property": "point defect", "of": {"defect": "Cl vacancy"}, "method": {"name": "HSE06 supercell at one k-point, with the atoms held where r²SCAN left them after a search in PBEsol, and corrected for its size", "program": "VASP 6.6.1, with our DFT code for the band gap and the permittivities, and pydefect 0.10.1 for the correction", "known_error": "Seven anion vacancies' levels were 0.5 eV from measured ones on average."}, "notes": ["Charges from +1 to −1 were calculated, in a supercell of 50 atoms whose images lie 10.0 Å apart. There, at one mean-value k-point, away from Γ, VASP relaxed five defect structures with PBEsol, and then, with r²SCAN, the best at each charge that the defect held. A relaxation stops, often at its first step in the second functional, once it is predicted to gain under 4 meV more in the first or 8 meV in the second, and that gain is counted. One that runs out of steps may have up to 50 meV left. The size correction (after Kumagai and Oba) uses a static permittivity of 14.5.", "The remaining notes are on the crystal's structure and ground state.", "The gap in r²SCAN is typically 20 to 30% too narrow, by our tests."], "caution": "Some of these results are doubtful; see the notes after them.", "values": {"host_band_gap_eV": 3.58, "stable_charges": [1, 0, -1], "transition_levels": [{"charges": "+1/0", "above_valence_band_eV": 2.85, "below_conduction_band_eV": 0.74}, {"charges": "0/-1", "above_valence_band_eV": 3.41, "below_conduction_band_eV": 0.17}]}, "structure": {"cell": {"a": 4.466}, "sites": [["Na", "3c", 0, 0.5, 0.5], ["O", "1b", 0.5, 0.5, 0.5], ["Cl", "1a", 0, 0, 0]], "relaxed_in": "r²SCAN", "starting_structure": "a measured one from the Crystallography Open Database"}, "ground_state": {"method": "r²SCAN", "program": "our DFT code", "energy_above_hull_meV_per_atom": 7, "magnetic_order": "none"}, "notes_on_the_results": {"notes": ["VASP then ran HSE06 on three of the defect's structures and on the perfect cell, with the atoms held. Those are the states that were stable in r²SCAN or might become so, and the hybrid hasn't tested any other charge. The valence-band top is the perfect cell's highest level, moved by r²SCAN's step from its k-point to the true top, and the gap of 3.6 eV is HSE06's by our DFT code.", "As the Fermi level rises through the gap, the defect's charge goes from +1 to 0, then −1. (+1/0) lies 2.85 eV above the valence-band top and 0.74 eV below the conduction-band bottom. (0/−1) lies 3.41 eV above the valence-band top and 0.17 eV below the conduction-band bottom.", "Counting from the valence-band top, the study from r²SCAN's energies, in the same gap, has (+1/0) at 2.83 eV; (0/−1) at 3.46 eV.", "At a charge of +1, its 12 nearest Na (at first 3.16 Å away) move about 0.15 Å outwards. At a charge of 0, with one unpaired electron and 55% of the atoms' spin on eight O, its 12 nearest Na (at first 3.16 Å away) move about 0.05 Å outwards. At a charge of −1, its 12 nearest Na (at first 3.16 Å away) move about 0.05 Å inwards.", "HSE06 often makes so wide a gap too narrow, by a few tenths of an eV or, in the widest, by over 2 eV, so levels may lie further from one edge or both than is given, and one just inside the true gap may be missed.", "Another form of this crystal is 3 meV per atom lower, so this one may be unstable to a distortion that this supercell can't hold."]}, "run_times": {"this_property": ["Our DFT code, r²SCAN single point, 2 runs (5 atoms): 3 s (500 k-points) and 4 s (5×5×5 k-mesh) on 4 vCPUs (Intel Xeon).", "Our DFT code, HSE06 single point with band energies (5 atoms, 5×5×5 k-mesh, bands at 2 k-points): 6 s on 16 vCPUs (AMD EPYC).", "Our DFT code, r²SCAN single point with band energies (5 atoms, 256 k-points, bands at 4 k-points): 5 s on 4 vCPUs (Intel Xeon).", "Our DFT code, r²SCAN DFPT Γ-point phonons, permittivity and Born charges with their ground state (5 atoms, 256 k-points, further k-points of its own for the field's response): 31 s on 4 vCPUs (AMD EPYC).", "pydefect, finite-size charge corrections, 7 runs: 1 to 4 s each on 4 vCPUs (AMD EPYC), summing to 15 s.", "Its runs, timed or not, include those on the perfect crystal, and the semilocal search for the defect's structures."]}}